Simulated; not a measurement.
{"formula": "CsIn2Cl3", "space_group": "Pmc2_1", "property": "orbital make-up of the electronic states", "method": {"name": "r²SCAN+rVV10, with Löwdin's projections of the states", "program": "our DFT code", "known_error": "In our tests on 61 crystals, our DFT code and VASP agreed within 0.05 eV on a centre and 1 point on a share nine times in ten, but another choice of orbitals often changes a share by 10 to 60% of itself, and typically moves a centre by 0.1 eV, or by 0.3 for an early metal's d and 0.7 for a metal's p."}, "notes": ["Our DFT code projects the states on free atoms' orbitals, made orthogonal by Löwdin's method, and our own script averages over energy, so counts and shares are approximate.", "A shell's centre is the mean energy of the middle 80% of its filled states, over all its element's atoms, and its marks are the means around their 10% and 90% points. Its count includes its share of the bonds, so a formally empty shell has one too.", "Energies are from the valence-band top, and states are counted down to −17 eV. A shell may have gaps between its marks, so its centre is a mean and needn't be a level. Weight in a distant band can pull a mark far out, and the centre too.", "The shares of the highest filled and the lowest empty state are means over any states that are degenerate with them. Those within 0.3 eV can differ, since a flatter band nearby can outweigh that state.", "The rest of the states lies in shells that aren't named, such as most elements' outer s, or in no orbital, as between the atoms. Most metals' empty p shells aren't projected on, so their neighbours' counts and shares take in part of that weight.", "The empty d shell of Cs isn't projected on, so the other atoms' shares take in part of that weight.", "These states are calculated without spin–orbit coupling, which would split Cs 5p and In 5p.", "The remaining notes are on the crystal's structure and ground state.", "The gap of a halide in r²SCAN+rVV10 is typically 25 to 35% too narrow, by our tests."], "values": {"filled_shells": {"Cs 5p": {"electrons_per_atom": 6.0, "centre_eV": -8.2, "lower_mark_eV": -8.4, "upper_mark_eV": -7.8}, "In 5s": {"electrons_per_atom": 1.7, "centre_eV": -3.01, "lower_mark_eV": -5.7, "upper_mark_eV": -0.3}, "In 5p": {"electrons_per_atom": 1.0, "centre_eV": null, "lower_mark_eV": null, "upper_mark_eV": -1.2}, "Cl 3p": {"electrons_per_atom": 5.5, "centre_eV": -3.15, "lower_mark_eV": -4.6, "upper_mark_eV": -2.0}}, "shares_within_0.3_eV_of_the_valence_band_top_percent": {"In 5s": 57, "Cl 3p": 32, "In 5p": 8, "the rest": 3}, "shares_within_0.3_eV_of_the_conduction_band_bottom_percent": {"In 5p": 73, "Cl 3p": 9, "In 5s": 7, "the rest": 10}, "shares_of_the_highest_filled_state_percent": {"In 5s": 57, "Cl 3p": 34, "In 5p": 7, "the rest": 3}, "shares_of_the_lowest_empty_state_percent": {"In 5p": 74, "In 5s": 8, "Cl 3p": 7, "the rest": 10}}, "structure": {"cell": {"a": 4.225, "b": 11.009, "c": 8.406}, "sites": [["Cs", "2a", 0, 0.1006, 0], ["In", "2a", 0, 0.2836, 0.4653], ["In", "2b", 0.5, 0.4856, 0.9238], ["Cl", "2a", 0, 0.3962, 0.1221], ["Cl", "2b", 0.5, 0.115, 0.3297], ["Cl", "2b", 0.5, 0.2743, 0.7691]], "relaxed_in": "r²SCAN+rVV10", "starting_structure": "a calculated one from the Alexandria database"}, "ground_state": {"method": "r²SCAN+rVV10", "program": "our DFT code", "energy_above_hull_meV_per_atom": 92, "magnetic_order": "none"}, "notes_on_the_results": {"notes": ["Part of In 5p lies far down, among the s bands, which pull its lower mark down to −15.3 eV, and can pull its centre too, which comes out at −4.81 eV, so neither is given as a value.", "The highest energy at which Cs 5p holds most of the states is −7.83 eV, and the next band begins 1.65 eV above that."]}, "run_times": {"this_property": ["Our DFT code, r²SCAN+rVV10 single point with density of states (12 atoms, 54 k-points, 455-point k-mesh for the density of states): 68 s on 16 vCPUs (Intel Xeon)."]}}